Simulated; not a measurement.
{"formula": "BaNiAs2", "space_group": "Cmcm", "property": "optical response and colour of a metal", "method": {"name": "r²SCAN", "program": "dft", "known_error": "In our tests on 21 metals, its reflectance near 633 nm missed the measured one by 4 percentage points in the median, but by 19 to 28 in copper, TiN and AuAl₂, and in an earlier test by 38 in VN."}, "notes": ["The spectrum is that of independent particles, without local fields or spin–orbit coupling. The free electrons' damping isn't calculated, but taken as 0.1 eV. The transitions between bands are smeared by 0.1 eV, and their lifetimes, which would smooth peaks and dips, are left out.", "A reflectance is a flat surface's at normal incidence, and the colour is that of its mirror reflection in daylight. They and ε are means over polarisations. The film is free-standing and has that mean ε, and the sunlight is AM1.5G. The sphere is far smaller than the wavelength, and a value for a range is a mean over photon energy. The dip is the lowest clear local minimum from 390 to 750 nm, and its place is only rough.", "The lowest plasmon is taken as the first energy at which ε₁ rises through zero with an ε₂ under 2, or under 5 if that zero is sharp. The strongest peak of energy loss can lie far higher. Over 8 eV ε₁ often grazes zero, so the plasmon can be many eV wide, and another zero could have counted. Its energy hasn't been tested against measurement."], "structure": {"cell": {"a": 4.643, "b": 16.74, "c": 4.454}, "sites": [["Ba", "4c", 0, 0.1047, 0.25], ["Ni", "4c", 0, 0.309, 0.25], ["As", "4c", 0, 0.4546, 0.25], ["As", "4c", 0, 0.7493, 0.25]], "relaxed_in": "r²SCAN", "starting_structure": "a calculated one, made by putting other elements into a structure from the Materials Project or the Crystallography Open Database and relaxing it with the learned potential PET-OMat"}, "values": {"unscreened_plasma_energy_of_free_electrons_eV": 3.18, "least_unscreened_plasma_energy_over_polarisations_eV": 1.99, "polarisation_of_plasmon_and_onset": "along c", "lowest_plasmon_eV": 13.02, "interband_onset_eV": null, "reflectance_percent": {"450 nm": 38, "550 nm": 42, "633 nm": 48, "650 nm": 49}, "permittivity_at_633_nm": {"ε1": -1.6, "ε2": 13}, "dip_in_reflectance": {"wavelength_nm": 400, "reflectance_percent": 35}, "interband_ε2": {"0.5 eV": 42, "0.75 eV": 34, "1 eV": 23, "1.25 eV": 18, "1.5 eV": 16, "2 eV": 13, "3 eV": 8.6, "5 eV": 7.1}, "plasmonic_quality_−ε1/ε2_at_633_nm": 0.12, "colour_CIELAB": {"L*": 71, "a*": 3, "b*": 6, "C*": 7}, "sunlight_absorbed_by_an_opaque_piece_percent": 48, "daylight_through_a_10_nm_film_percent": 39, "width_of_hyperbolic_range_eV": 0.0, "absorption_of_a_small_sphere_in_water_um2_per_um3": {"400 to 700 nm": 20, "700 to 1350 nm": 8.0}, "mean_interband_ε2_from_800_to_2500_nm": 25}, "ground_state": {"method": "r²SCAN", "program": "dft", "energy_above_hull_meV_per_atom": 33, "magnetic_order": "none"}, "notes_on_the_results": {"notes": ["The free electrons' plasma energy is 3.18 eV (3.4 along a, 2.0 along b and 3.8 along c). The plasmon is given for light polarised along c, where the crystal conducts best. That polarisation's ε₁ first rises through zero at 2.59 eV, but with an ε₂ of 8.5 that is too damped to count as a plasmon. The lowest zero that is sharp, or has little loss, is the plasmon at 13.02 eV.", "Up to 8 eV, the mean ε₂ of the transitions between bands has a local peak of 11 at 3.9 eV. For light polarised along c, the ε₂ of the transitions between bands is already over 1 at 0.3 eV, the lowest energy that is looked at, so no onset is given. A clear window, in which it stays under 1 just above the plasmon, is looked for only where the plasmon lies under 5 eV.", "At 633 nm, by axis, ε is 0.10 + 5.7i along a, 1.1 + 19i along b and −5.9 + 15i along c. Depending on the polarisation, it reflects 33% along a, 52% along b and 58% along c, a contrast of 26 points by the unrounded values.", "The absorption of a small sphere of it in water has no strong, clear peak between 0.5 and 5 eV, but rises to 58 μm² per μm³ by 5 eV. The sphere's plasmon needs ε₁ near −3.5 and a small ε₂.", "From 0.46 eV to 2.58 eV, ε₁ is negative for one polarisation and positive for another, and that is the widest of several such stretches. But to count as hyperbolic it has to be larger in size than ε₂ in both, and no such range is 0.05 eV wide. Within that stretch it comes nearest at 1.16 eV, where ε is −13 + 13i along a, 14 + 21i along b and −14 + 27i along c."]}, "run_times": {"this_property": ["r²SCAN single point with independent-particle optics (8 atoms, 384 k-points, 70 empty bands, k·p interpolation between the k-points): 28 min on 4 vCPUs (AMD EPYC)."]}}